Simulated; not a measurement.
{"formula": "Pd7In", "space_group": "I4/mmm", "property": "orbital make-up of the electronic states", "method": {"name": "r²SCAN, with Löwdin's projections of the states", "program": "our DFT code", "known_error": "In our tests on 61 crystals, our DFT code and VASP agreed within 0.05 eV on a centre and 1 point on a share nine times in ten, but another choice of orbitals often changes a share by 10 to 60% of itself, and typically moves a centre by 0.1 eV, or by 0.3 for an early metal's d and 0.7 for a metal's p."}, "notes": ["Our DFT code projects the states on free atoms' orbitals, made orthogonal by Löwdin's method, and our own script averages over energy, so counts and shares are approximate.", "A shell's centre is the mean energy of the middle 80% of its filled states, over all its element's atoms, and its marks are the means around their 10% and 90% points. Its count includes its share of the bonds, so a formally empty shell has one too.", "Energies are from the Fermi level, and states are counted down to −12 eV, or −17 for In 5s and In 5p. A shell may have gaps between its marks, so its centre is a mean and needn't be a level. Weight in a distant band can pull a mark far out, and the centre too.", "Densities of states are of both spins, and are converged to about 5%, except beside narrow peaks and in dips. Those at the Fermi level are averaged over about 0.1 eV, so beside a steep edge they take in its tail.", "The rest of the states lies in shells that aren't named, such as most elements' outer s, or in no orbital, as between the atoms. Most metals' empty p shells aren't projected on, so their neighbours' counts and shares take in part of that weight.", "These states are calculated without spin–orbit coupling, which would split In 5p."], "structure": {"cell": {"a": 3.944, "c": 15.863}, "sites": [["Pd", "2a", 0, 0, 0], ["Pd", "4e", 0, 0, 0.2495], ["Pd", "8g", 0, 0.5, 0.1263], ["In", "2b", 0, 0, 0.5]], "relaxed_in": "r²SCAN", "starting_structure": "a calculated one from the Alexandria database"}, "values": {"filled_shells": {"Pd 4d": {"electrons_per_atom": 9.3, "centre_eV": -2.47, "lower_mark_eV": -4.4, "upper_mark_eV": -0.5}, "In 5s": {"electrons_per_atom": 1.1, "centre_eV": -6.34, "lower_mark_eV": -7.9, "upper_mark_eV": -1.5}, "In 5p": {"electrons_per_atom": 1.9, "centre_eV": -3.71, "lower_mark_eV": -5.6, "upper_mark_eV": -1.2}}, "states_at_the_fermi_level_per_eV_per_atom": 1.21, "mean_states_per_eV_per_atom_in_ranges_from_the_fermi_level": {"−1.5 to 0 eV": 1.71, "−0.3 to 0 eV": 1.61, "0 to 0.3 eV": 0.76, "0 to 1.5 eV": 0.37}, "shares_at_the_fermi_level_percent": {"Pd 4d": 91, "In 5p": 2, "In 5s": 1, "the rest": 6}, "states_at_the_fermi_level_per_eV_per_atom_of_its_element": {"Pd 4d": 1.26, "In 5s": 0.13, "In 5p": 0.18}}, "ground_state": {"method": "r²SCAN", "program": "our DFT code", "energy_above_hull_meV_per_atom": 9, "magnetic_order": "none"}, "notes_on_the_results": {"notes": ["Within 1.5 eV of the Fermi level the density of states, per eV and atom and averaged over about 0.1 eV, is highest (2.04) at −1.30 eV. Within 1.5 eV of the Fermi level it is lowest (0.18) at +0.65 eV."]}, "run_times": {"this_property": ["Our DFT code, r²SCAN single point with density of states (8 atoms, 9×9×9 k-mesh, 17×17×17 k-mesh for the density of states): 22 s on 16 vCPUs (AMD EPYC)."]}}